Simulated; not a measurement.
{"formula": "Cs2YGaBr6", "space_group": "P2_1/c", "property": "effective masses", "method": {"name": "r²SCAN+rVV10 without spin–orbit coupling or phonons, as the bare bands' conductivity masses, averaged over each edge's carriers at 300 K", "program": "The DFT code and BoltzTraP2 26.3.1", "known_error": "In our tests against HSE06 with spin–orbit coupling, r²SCAN's mean masses were 8% off for the electrons of 12 semiconductors and 13% off for the holes of nine, which were mostly too light."}, "notes": ["A carrier's mass is the harmonic mean over directions.", "The distance to the next band is the least at one k-point, among the states within 0.1 eV of the edge.", "Spin–orbit coupling splits a degenerate valence top, and can make the holes' density-of-states mass lighter.", "Coordinates of k are in the reciprocal axes of the conventional cell.", "The remaining notes are on the crystal's structure and ground state.", "The gap of a halide in r²SCAN+rVV10 is typically 25 to 35% too narrow, by our tests."], "values": {"electron_mass_mₑ": 0.95, "electron_masses_by_direction_mₑ": {"at 12° from the normal to the ab plane": 0.81, "along b": 0.9, "at 12° from a": 1.2}, "electron_density_of_states_mass_mₑ": 1.2, "effective_density_of_conduction_states_at_300_K_per_cm3": 3.5e+19, "conduction_bottom_at": "zone-boundary point k = (0.5, 0, 0)", "distance_to_the_next_conduction_band_eV": 0.0, "hole_mass_mₑ": 0.83, "hole_masses_by_direction_mₑ": {"at 20° from the normal to the bc plane": 0.79, "at 20° from c": 0.81, "along b": 0.89}, "hole_density_of_states_mass_mₑ": 1.5, "effective_density_of_valence_states_at_300_K_per_cm3": 4.7e+19, "valence_top_at": "zone-boundary point k = (0, 0.5, 0.5)", "distance_to_the_next_valence_band_eV": 0.0}, "structure": {"cell": {"a": 7.981, "b": 8.085, "c": 13.947, "beta": 124.41}, "sites": [["Cs", "4e", 0.2627, 0.0454, 0.7504], ["Y", "2a", 0, 0, 0], ["Ga", "2d", 0.5, 0, 0.5], ["Br", "4e", 0.1885, -0.0026, 0.2398], ["Br", "4e", 0.2179, 0.7169, 0.0221], ["Br", "4e", 0.311, 0.1971, 0.0281]], "relaxed_in": "r²SCAN+rVV10", "starting_structure": "a calculated one from the Alexandria database"}, "ground_state": {"method": "r²SCAN+rVV10", "program": "dft", "energy_above_hull_meV_per_atom": 53, "magnetic_order": "none"}, "notes_on_the_results": {"notes": ["Two bands meet at the valence top, to within 5 meV."]}, "run_times": {"this_property": ["r²SCAN+rVV10 single point with band energies, 6 runs (20 atoms, 18 k-points): from 12 s (bands at 25 k-points) to 78 s (bands at 320 k-points) on 16 vCPUs (Intel Xeon), summing to 4.2 min.", "BoltzTraP2, band interpolation and Boltzmann transport (20 atoms, 8 bands, 471 irreducible k-points): 12 s on 4 vCPUs (AMD EPYC).", "Together these used 67 vCPU-minutes."]}}